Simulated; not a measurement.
{"formula": "CrPd6Te", "space_group": "P4/mmm", "property": "relaxed structure and formation energy", "method": {"name": "r²SCAN", "program": "dft", "known_error": "On magnetic metals in our tests, it missed measured formation enthalpies by 0.08 eV per atom and volumes by 2% on average. Its competing phases and elements may have used any of our builds. Put on one zero, their energies agreed within 0.13 meV per atom in nine of ten, but about one magnetic run in fifty ended in another state."}, "notes": ["A learned potential took the relaxation's first steps, and DFT finished it. No distortion of lower symmetry was looked for, except any that an order of spins or orbitals brings, so the crystal may be unstable against one.", "The values with spin–orbit coupling rest on a further run, with no atom moved and the spins started along c. All the others leave it out.", "The hull is built from a list of measured and predicted phases of these elements, in the same method. Most of those were relaxed by a learned potential and then loosely by DFT, which in a few left the potential's cell as it was.", "In our tests the cohesive energies of 22 transition metals missed by 0.4 eV per atom on average, and a compound carries its elements' errors in proportion.", "The states at the Fermi level are averaged over about 0.1 eV.", "A label such as Pd1 counts that element's sites, in the structure's order.", "Our list of phases has no other structure of this formula, so none was compared.", "r²SCAN can give a metal moments that are too large, or that the real one lacks, and can choose the wrong order."], "values": {"formation_energy_eV_per_atom": -0.166, "energy_above_hull_meV_per_atom": 52, "cohesive_energy_eV_per_atom": 3.96, "band_gap_eV": 0.0, "states_at_fermi_level_per_eV_per_atom": 0.98, "unenhanced_sommerfeld_coefficient_mJ_per_K2_per_mol_of_atoms": 2.32, "density_g_per_cm3": 10.81, "volume_Å3_per_atom": 15.71, "magnetic_order": "antiferromagnetic", "kind_of_order_is_decided_in_this_method": true, "net_moment_μB_per_formula_unit": 0.0, "formation_energy_with_spin_orbit_eV_per_atom": -0.161, "band_gap_with_spin_orbit_eV": 0.0, "states_at_fermi_level_with_spin_orbit_per_eV_per_atom": 0.97, "dimensions_of_bonding": 3, "is_polar": false, "nearest_neighbours_Å": {"Cr–Pd": 2.75, "Pd–Pd": 2.75, "Pd–Te": 2.81}, "neighbours": {"Cr": "12 Pd (8 at 2.75 and 4 at 2.81 Å) [cuboctahedron]", "Pd1": "8 Pd at 2.75 Å and 4 Cr at 2.81 Å [cuboctahedron]", "Pd2": "4 Te at 2.81 Å and 8 Pd at 2.87 Å", "Pd3": "2 Cr at 2.75 Å, 8 Pd (2 at 2.75, 4 at 2.81 and 2 at 2.87 Å) and 2 Te at 2.87 Å", "Te": "12 Pd (4 at 2.81 and 8 at 2.87 Å) [TePd₁₂ cuboctahedron]"}, "shortest_distances_of_other_pairs_Å": {"Cr–Cr": 3.98}, "lowest_mixture_of_other_formulas": [{"formula": "CrPd3", "space_group": "Pm-3m", "share_of_atoms": 0.5, "formation_energy_eV_per_atom": -0.161, "structure_is_from": "the Materials Project"}, {"formula": "Pd5Te", "space_group": "C2/m", "share_of_atoms": 0.321, "formation_energy_eV_per_atom": -0.208, "structure_is_by_analogy": true}, {"formula": "Pd3Te2", "space_group": "R32", "share_of_atoms": 0.179, "formation_energy_eV_per_atom": -0.398, "structure_is_from": "OQMD"}], "energy_above_that_mixture_meV_per_atom": 52}, "structure": {"cell": {"a": 3.977, "c": 7.948}, "sites": [["Cr", "1a", 0, 0, 0], ["Pd", "1c", 0.5, 0.5, 0], ["Pd", "1d", 0.5, 0.5, 0.5], ["Pd", "4i", 0, 0.5, 0.2397], ["Te", "1b", 0, 0, 0.5]], "relaxed_in": "r²SCAN", "before_relaxation": {"source": "a calculated one from the Alexandria database", "space_group": "P4/mmm", "cell": {"a": 4.007, "c": 7.981}, "sites": [["Cr", "1a", 0, 0, 0], ["Pd", "1c", 0.5, 0.5, 0], ["Pd", "1d", 0.5, 0.5, 0.5], ["Pd", "4i", 0, 0.5, 0.24], ["Te", "1b", 0, 0, 0.5]]}}, "notes_on_the_results": {"notes": ["Through its 4 Te, Pd2 shares edges with 12 Pd, and corners with 20 Pd (Pd–Te–Pd 119 to 180°). Through its 2 Te, Pd3 shares edges with 3 Pd, and corners with 16 Pd (Pd–Te–Pd 59 to 180°). That count leaves out Cr.", "The formation energy is relative to antiferromagnetic bcc Cr, fcc Pd (ferromagnetic in r²SCAN, unlike the real metal; the moments lower that metal by about 10 meV per Pd atom) and trigonal Te."]}, "run_times": {"relaxation_and_ground_state": ["The learned potential PET-OMat, first guess at the structure, which DFT may not use (8 atoms): 9 s on 4 vCPUs (AMD EPYC).", "r²SCAN single point, 8 runs (spin-polarised): from 10 s (8 atoms, 64 k-points) to 31 s (8 atoms, 810 k-points) on 4 vCPUs (AMD EPYC), summing to 2.5 min.", "r²SCAN single point, 4 runs (16 atoms, spin-polarised): from 11 s (150 k-points, light settings) to 26 s (392 k-points) on 16 vCPUs (AMD EPYC), summing to 63 s.", "r²SCAN relaxation, 3 runs (spin-polarised): from 12 s (8 atoms, 294 k-points, 5 steps) to 20 s (8 atoms, 810 k-points, 4 steps) on 16 vCPUs (AMD EPYC), summing to 47 s.", "r²SCAN single point with band energies (16 atoms, 392 k-points, bands at 99 k-points, spin-polarised): 47 s on 16 vCPUs (AMD EPYC).", "r²SCAN single point with density of states (16 atoms, 75 k-points, 600-point k-mesh for the density of states, spin-polarised): 19 s on 16 vCPUs (AMD EPYC).", "r²SCAN+SOC single point with density of states (16 atoms, 75 k-points, 600-point k-mesh for the density of states): 37 s on 16 vCPUs (AMD EPYC).", "Together these used 67 vCPU-minutes."]}}